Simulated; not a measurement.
{"formula": "MoTe2", "space_group": "P6_3/mmc", "property": "point defect", "of": {"defect": "Sb on Te's site"}, "method": {"name": "r²SCAN+rVV10 supercell at one k-point, searched from several starting structures in PBEsol, corrected for its size, and set against HSE06's band edges, with the energies of the states that are stable or nearly so from a larger supercell of 114 atoms", "program": "VASP 6.6.1, with our DFT code for the band edges and the permittivity, and pydefect 0.10.1 for the correction", "known_error": "Twenty-four acceptors' levels were 0.26 eV from measured ones on average, and mostly too deep; formation energies were 0.5 eV off for Schottky and Frenkel pairs, nearly all in halides, and a like calculation of neutral oxygen vacancies was 0.8 eV off; those tests had no larger supercell, with which 21 acceptors' error fell from 0.22 to 0.16 eV."}, "notes": ["Charges from +1 to −1 were calculated, in a supercell of 54 atoms whose images lie 10.6 Å apart. There, at one mean-value k-point, away from Γ, VASP relaxed nine defect structures with PBEsol, and then, with r²SCAN+rVV10, the best at each charge that the defect held. A relaxation stops, often at its first step in the second functional, once it is predicted to gain under 4 meV more in the first or 8 meV in the second, and that gain is counted. One that runs out of steps may have up to 50 meV left. The size correction (after Kumagai and Oba) uses a static permittivity of 9 to 20 by axis.", "Only the nearest neighbours are listed, so longer bonds may be left out.", "The remaining notes are on the crystal's structure and ground state.", "Without spin–orbit coupling, a narrow gap in r²SCAN+rVV10 of a compound of Sb, Te, Hg or Tl can be too wide as well as too narrow."], "caution": "Some of these results are doubtful; see the notes after them.", "values": {"host_band_gap_eV": 1.19, "stable_charges": [0, -1], "further_charges_may_be_stable": true, "transition_levels": [{"charges": "0/-1", "above_valence_band_eV": 0.08, "below_conduction_band_eV": 1.11, "kind": "shallow acceptor"}], "formation_energy_with_fermi_level_at_valence_band_top_eV": {"0": 1.15, "-1": 1.23}, "formation_energy_with_fermi_level_in_mid_gap_eV": 0.63, "growth_for_these_energies": {"favours_the_defect": "most", "chemical_potentials_from_elements_at_0_K_eV": {"Sb": -0.03, "Te": -0.36}, "in_equilibrium_with": ["solid Mo₃Te₄ from the Materials Project", "solid Mo₆Sb₁₁Te₃ from our own calculations"]}}, "structure": {"cell": {"a": 3.542, "c": 14.18}, "sites": [["Mo", "2c", "1/3", "2/3", 0.25], ["Te", "4f", "1/3", "2/3", 0.6234]], "relaxed_in": "r²SCAN+rVV10", "starting_structure": "a measured one from the Crystallography Open Database"}, "ground_state": {"method": "r²SCAN+rVV10", "program": "our DFT code", "energy_above_hull_meV_per_atom": 0, "magnetic_order": "none"}, "notes_on_the_results": {"notes": ["Aligned by the mean electrostatic potential, HSE06's valence-band top lies 0.22 eV below r²SCAN+rVV10's, and its conduction-band bottom 0.11 eV above r²SCAN+rVV10's, whose gap is 0.86 eV with the supercell's settings. These values leave out spin–orbit coupling, which narrows the ground state's gap by 0.02 eV. Unless it is said below, a deep level stays put while those edges move, so its depth changes by that edge's shift.", "With r²SCAN+rVV10, VASP also relaxed the states that are stable or nearly so in a larger supercell, of 114 atoms whose images lie 15.4 Å apart, and corrected them likewise. That changed their energies by +0.04 eV at 0 and −0.02 eV at −1. The results include those changes, while the structures and any other state's energy are the first cell's. Counting from the valence-band top, the first cell alone gave (0/−1) at 0.13 eV.", "The level (0/−1) is shallow: no deeper state of its hole was found by a search that began in PBEsol, and a hydrogen-like model with a calculated band mass of 1.3 free-electron masses binds it by roughly 0.076 eV.", "At a charge of −1, it has 3 Mo at 2.77 Å, where Te had 3 Mo at 2.72 Å.", "These further numbers aren't settled. A state at a charge of +1 isn't counted, since a carrier is too loosely held for this method to be trusted on its energy. If it is counted, then by r²SCAN+rVV10's own states, at +1, 0 and −1, (+1/0) lies 0.07 eV above the valence-band top. A carrier in a wide orbital is counted from its band edge there, and moves with it from r²SCAN to HSE06. The energy of so spread a hole depends on the cell. At its one k-point, the perfect crystal's highest filled level lies 0.13 eV below the valence-band top."]}, "run_times": {"this_property": ["Our DFT code, r²SCAN single point, 2 runs (6 atoms): 9 s (363 k-points) and 11 s (98 k-points) on 4 vCPUs.", "Our DFT code, r²SCAN single point with band energies, 3 runs (6 atoms): from 5 s (243 k-points, bands at 14 k-points) to 10 s (243 k-points, bands at 91 k-points) on 4 vCPUs, summing to 21 s.", "Our DFT code, HSE06 single point with band energies (6 atoms, 128 k-points, bands at 3 k-points): 39 s on 16 vCPUs (AMD EPYC).", "Our DFT code, HSE06 single point (6 atoms, 128 k-points): 21 s on 16 vCPUs (AMD EPYC).", "Our DFT code, r²SCAN DFPT Γ-point phonons, permittivity and Born charges with their ground state (6 atoms, 243 k-points, 243-point k-mesh for the density and further k-points of its own for the field's response): 24 s on 16 vCPUs (AMD EPYC).", "pydefect, finite-size charge corrections, 10 runs: 2 to 3 s each on 4 vCPUs, summing to 24 s.", "Its runs, timed or not, include those on the perfect crystal, and any on an element, but not those behind its hull of competing phases."]}}